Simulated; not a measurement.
{"formula": "Ba3SrTe4", "space_group": "Cmmm", "property": "refractive index and optical absorption", "method": {"name": "r²SCAN with spin–orbit coupling, by independent particles, with the shift that would give HSE06's gap without the coupling, and without excitons, local fields or phonons", "program": "dft", "known_error": "In our tests it missed 15 measured gaps of compounds of Tl, Pb or Bi by 0.4 eV on average, mostly too low, and eight refractive indices were 4% too high."}, "notes": ["Each transition is smeared by 0.1 eV, which limits how well an onset is placed.", "The onsets share the error of HSE06's gap. In our tests on 150 semiconductors to which it gave 1 to 4 eV, HSE06 missed the measured gap by 0.3 eV on average, and was up to about 1 eV too narrow in ionic ones.", "The remaining notes are on the crystal's structure and ground state.", "The gap in r²SCAN+rVV10 is typically 20 to 30% too narrow, by our tests.", "With spin–orbit coupling a gap in r²SCAN+rVV10 is usually too narrow, so it needn't be nearer the real one than the gap without."], "caution": "Some of these results are doubtful; see the notes after them.", "values": {"refractive_index_at_long_wavelengths": 2.33, "electronic_permittivity": 5.45, "refractive_index_at_589_nm": 2.56, "birefringence_at_long_wavelengths": 0.002, "birefringence_at_589_nm": 0.003, "abbe_number": null, "onset_of_direct_absorption_at_1_per_μm_eV": 2.46, "onset_above_band_gap_eV": 0.42, "onset_of_direct_absorption_at_10_per_μm_eV": 2.99, "direct_absorption_at_589_nm_per_μm": 0.022, "efficiency_of_an_ideal_solar_cell_0.5_μm_thick_by_direct_absorption_percent": 11.4}, "structure": {"cell": {"a": 9.805, "b": 13.864, "c": 4.901}, "sites": [["Ba", "2a", 0, 0, 0], ["Ba", "4f", 0.25, 0.25, 0.5], ["Sr", "2b", 0.5, 0, 0], ["Te", "4h", 0.2585, 0, 0.5], ["Te", "4i", 0, 0.2543, 0]], "relaxed_in": "r²SCAN+rVV10", "starting_structure": "a calculated one from the Alexandria database"}, "ground_state": {"method": "r²SCAN+rVV10", "program": "dft", "energy_above_hull_meV_per_atom": 9, "magnetic_order": "none"}, "notes_on_the_results": {"notes": ["Every transition is moved up by 0.34 eV, which without the coupling would make the least direct gap 2.31 eV, as in HSE06. The coupling narrows r²SCAN's least direct gap by 0.26 eV, to 1.71 eV, which the shift makes 2.05 eV. It narrows r²SCAN's band gap by 0.26 eV, and the same change turns the 2.31 eV in HSE06 into 2.04 eV.", "Direct absorption that is under 1 per μm, but can still matter in a thick piece, begins at the least direct gap of 2.05 eV.", "The polarisations' onsets lie close together: their spread, from where one reaches 1 per μm to where all do, is 0.01 eV.", "Up to 9 eV, the mean ε₂, smoothed, has a peak of 8.3 at 5.9 eV.", "Light of 589 nm lies above the direct gap, so the index there is the real part of a complex one, which we haven't tested and which can change fast with the wavelength. The mean index rises by 0.3035 from 656 to 486 nm, for an Abbe number of 5.1, which doesn't count, since the crystal absorbs at or near those wavelengths.", "Sunlight (AM1.5G) offers 13.6 mA/cm² above the band gap of 2.04 eV, of which a film 500 nm thick on a mirror, with no reflection at its front, absorbs 7.2. With only the radiative loss of a perfect absorber with that gap, a film's efficiency would be 11.4%.", "Without the coupling, by the same functional and shift, absorption would reach 1 per μm at 2.68 eV, which is 0.37 eV above its band gap of 2.31 eV; the index at 589 nm would be 2.53; a film's efficiency would be 8.6%."]}, "run_times": {"this_property": ["r²SCAN single point, 2 runs (8 atoms): 11 s (32 k-points) and 17 s (120 k-points) on 4 vCPUs (AMD EPYC).", "r²SCAN single point with band energies, 2 runs (8 atoms, 32 k-points): 14 s (bands at 18 k-points) and 25 s (bands at 45 k-points) on 4 vCPUs (AMD EPYC).", "HSE06 single point with band energies (8 atoms, 45 k-points, bands at 3 k-points): 26 s on 16 vCPUs (AMD EPYC).", "r²SCAN+SOC single point with band energies (8 atoms, 32 k-points, with a search for the band edges over many further k-points): 21 s on 16 vCPUs (AMD EPYC).", "r²SCAN+SOC single point with independent-particle optics (8 atoms, 105 k-points, 2,835-point k-mesh for the optics, 152 empty bands): 36 min on 32 vCPUs (AMD EPYC).", "r²SCAN single point with independent-particle optics (8 atoms, 105 k-points, 2,835-point k-mesh for the optics, 76 empty bands): 3.2 min on 16 vCPUs (AMD EPYC).", "r²SCAN single point with independent-particle optics (8 atoms, 54 k-points, 76 empty bands): 5.7 min on 4 vCPUs (AMD EPYC).", "Together these used 21 vCPU-hours."]}}